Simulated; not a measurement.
{"formula": "PdZrTe2", "space_group": "P3m1", "property": "spin–orbit splittings at the band edges", "method": {"name": "r²SCAN with spin–orbit coupling", "program": "dft", "known_error": "In our tests on 11 semiconductors with no atom heavier than tellurium, r²SCAN's split-off energies were typically 5% under the measured ones (in Carrier and Wei, arXiv:cond-mat/0403409), while its gaps are usually too narrow, and its spin splittings have had only one test against measurement (Sakano et al., arXiv:1205.3005)."}, "notes": ["The bands, and so the gap, were made self-consistent with spin–orbit coupling, with no atom moved.", "Coordinates of k are in the reciprocal axes of the conventional cell.", "The remaining notes are on the crystal's structure and ground state.", "Without spin–orbit coupling, a narrow gap in r²SCAN+rVV10 of a compound of Sb, Te, Hg or Tl can be too wide as well as too narrow."], "caution": "Some of these results are doubtful; see the notes after them.", "structure": {"cell": {"a": 4.295, "c": 7.012}, "sites": [["Pd", "1a", 0, 0, 0], ["Zr", "1b", "1/3", "2/3", 0.1533], ["Te", "1a", 0, 0, 0.3862], ["Te", "1c", "2/3", "1/3", 0.8443]], "relaxed_in": "r²SCAN+rVV10", "starting_structure": "a guess, made by putting other elements into another crystal's structure, and relaxing or resizing it with learned potentials"}, "values": {"r²SCAN_gap_without_the_coupling_eV": 0.19, "r²SCAN_gap_with_the_coupling_eV": 0.15, "valence_top_at": "Γ", "conduction_bottom_at": "near k = (0.01, 0.49, 0.01)", "valence_spin_splitting_meV": 0, "valence_spin_splitting_coefficient_α_eV_Å": 0.08, "conduction_spin_splitting_meV": 11, "conduction_spin_splitting_coefficient_α_eV_Å": 0.28}, "ground_state": {"method": "r²SCAN+rVV10", "program": "dft", "energy_above_hull_meV_per_atom": 0, "magnetic_order": "none"}, "notes_on_the_results": {"notes": ["r²SCAN's gap with the coupling, 0.15 eV, is well under HSE06's with spin–orbit coupling, 0.46, which can make the spin splittings many times too large.", "Without the coupling, the valence edge at Γ has three levels within 570 meV. With it, the second pair of levels there lies 442 meV lower than the first, and the third 892 meV lower. The closest fit to one threefold level has a split-off energy of 541 meV. That doesn't count as a value, since levels so far apart may be unrelated, and fit by chance.", "Without the coupling, the conduction edge isn't a threefold level that lies clear of the other bands, so it gets no split-off energy.", "Spins at the valence edge: the band's two branches lie within 1 meV of each other. Near Γ they part by 2αk, with a linear coefficient α of 0.08 eV Å across [0 0 1] and next to nothing along it. The spins circle round the point at right angles to k, in Rashba's pattern. Their component along any one axis makes up at most 50% of their squared length, with each direction of k weighted by its splitting squared. Rashba's pattern makes up 100% of the spins' squared length, with the same weights.", "Spins at the conduction edge: the band's two branches lie 11 meV apart. The edge lies 0.024 Å⁻¹ from M, where time reversal makes them meet, and 1.5 meV lower than the band there. Near M they part by 2αk, with a linear coefficient α of 0.28 eV Å along [0 1 0] and next to nothing across it. The spins keep mostly to one axis, roughly along [2 1 0]. Their component along it makes up 100% of their squared length, with each direction of k weighted by its splitting squared. The points that are equivalent to it, or nearly, have other axes, and over them all the share is 48%. Rashba's pattern makes up 52% of the spins' squared length, with the same weights.", "The remaining notes are on the crystal's structure and ground state.", "The crystal's relaxation began in space group Cm with 4 atoms in the primitive cell, and ended within 0.03 Å of the higher symmetry of space group P3m1.", "Learned potentials relaxed some other structures of this formula and put them higher, and DFT didn't calculate them, so one may still be lower."]}, "run_times": {"this_property": ["r²SCAN single point, 2 runs (4 atoms): 7 s (96 k-points) and 15 s (360 k-points) on 4 vCPUs (AMD EPYC).", "r²SCAN single point with band energies, 2 runs (4 atoms, 180 k-points): 9 s (bands at 17 k-points) and 23 s (bands at 282 k-points) on 4 vCPUs (AMD EPYC).", "r²SCAN+SOC single point with band energies (4 atoms, 128 k-points, with a search for the band edges over many further k-points): 14 s on 16 vCPUs (AMD EPYC).", "Together these used 7.3 vCPU-minutes."]}}